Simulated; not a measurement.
{"material": "amorphous Al₆₈La₃₂ oxide", "family": "optical oxide films and glasses", "design": {"base": "Al", "second": "La", "second_percent": 32, "third": null, "third_percent": 0, "fourth": null, "fourth_percent": 0}, "nominal_atomic_percent": {"Al": 27.2, "La": 12.8, "O": 60.0}, "method": "One cell of this glass, which learned potentials quenched from the melt and DFT then relaxed. One cell's values scatter about the glass's. Springs kept the hot anions from pairing. So fast a quench leaves more disorder than a real glass has, and the composition may really crystallise or unmix. VASP then calculated the cells in r²SCAN+rVV10 at one k-point, without spin. A cell counts as relaxed if no force is over 0.15 eV/Å. A learned potential proposes how the ions follow a strain or a field, and directions in which it slides are pinned. That can leave one cell's modulus a fifth too high. The moduli are Voigt's averages, an upper bound. Neighbours are counted within 1.32 times the cation's usual distance to its three nearest anions, and their means are over the cations. The mean bond length averages each kind of bond's median. The formation energy is from the elements' crystals and molecules, whose runs had their own cutoff and k-meshes, with no correction. The electrons' responses are plain r²SCAN's. The spectrum is of independent electrons on a finer mesh, with the empty bands raised by HSE06's shift. Tauc's line is fitted where α is 30,000 to 200,000 per cm, and no gap is given where it ends well below the cells' lowest transitions. The index is at 633 nm, from ε∞ in a finite field, with that spectrum's dispersion.", "check_against_measurements": {"summary": "Against measurements on dense films and bulk glasses of oxides and oxynitrides, this method's mean error, and its root-mean-square error in a change, were: density 1% low and 5% (45 cases); Young's modulus 18% low and 21% (29 cases); index 1% high and 3% (34 cases); dielectric constant κ 3% low and 37% (76 cases); Tauc gap 13% low and 23% (31 cases, and 1 with no value). Over amorphous materials of all sorts, they were 1% high and 2% for 50 bond lengths, and 1% high and 13% for 53 coordination numbers. No formation energy or thermal conductivity was compared.", "properties": {"density": {"bar": "met", "least_change_taken_as_resolved": "12%"}, "Young's modulus": {"bar": "missed, with an error in a change of 21% (23% among films), against a bar of 11% and 64% for predicting no change", "least_change_taken_as_resolved": "26%"}, "refractive index": {"bar": "missed, with an error in a change of 4.1% among films, against a bar of 3.5% and 19% for predicting no change", "least_change_taken_as_resolved": "7%"}, "dielectric constant κ": {"bar": "missed, with an error in a change of 37% (45% among films), against a bar of 15% and 90% for predicting no change", "least_change_taken_as_resolved": "57%"}, "Tauc gap": {"bar": "missed, with an error in a change of 23%, against a bar of 9% and 39% for predicting no change", "least_change_taken_as_resolved": "26%"}, "mean bond length": {"bar": "missed, with an error in a change of 2.7% among films, against a bar of 2% and 22% for predicting no change", "least_change_taken_as_resolved": "4%"}, "mean coordination number": {"bar": "missed, with an error in a change of 13% (15% among films), against a bar of 10% and 69% for predicting no change", "least_change_taken_as_resolved": "17%"}}}, "atoms_in_the_cell": {"Al": 27, "La": 13, "O": 60}, "density_g_per_cm3": 4.309, "youngs_modulus_gpa": 92.504, "mean_coordination": 5.25, "mean_bond_length_angstrom": 2.127, "formation_energy_ev_per_atom": -3.376, "static_dielectric_constant": 13.051, "refractive_index": 1.806, "tauc_gap_ev": 5.622, "bulk_modulus_gpa": 77.959, "shear_modulus_gpa": 35.518, "electronic_dielectric_constant": 3.193, "hse06_gap_between_levels_at_gamma_ev": 4.801, "failures": [], "structure_from_the_learned_potential": {"cubic_cell_side_angstrom": 11.041, "positions_angstrom": {"Al": [[7.934, 10.998, 6.896], [10.556, 10.448, 2.549], [9.465, 2.556, 6.362], [9.071, 4.694, 0.837], [5.421, 9.041, 0.227], [4.162, 10.535, 8.789], [9.927, 5.235, 6.901], [2.172, 5.443, 2.819], [5.192, 6.939, 4.74], [5.536, 3.445, 1.98], [1.281, 5.427, 0.323], [4.662, 9.918, 5.837], [7.447, 6.615, 10.607], [4.369, 6.442, 1.714], [0.84, 8.723, 0.237], [10.403, 6.487, 9.672], [2.796, 4.729, 8.874], [2.575, 5.351, 5.779], [2.964, 10.683, 0.632], [4.207, 2.352, 7.959], [1.193, 0.116, 9.378], [5.681, 0.561, 1.647], [10.357, 9.288, 5.371], [4.925, 5.051, 10.213], [0.202, 6.642, 4.681], [3.567, 1.242, 3.473], [0.881, 2.828, 7.585]], "La": [[0.341, 3.031, 3.757], [8.451, 1.801, 2.212], [6.954, 8.387, 7.947], [1.792, 8.179, 7.689], [2.605, 8.59, 3.549], [8.781, 9.655, 10.975], [6.28, 1.981, 4.96], [8.274, 5.287, 3.96], [7.299, 9.227, 3.953], [6.036, 5.105, 7.248], [0.123, 2.485, 0.03], [7.419, 1.74, 9.693], [1.76, 0.315, 5.946]], "O": [[1.015, 6.777, 3.143], [8.859, 2.607, 4.701], [2.903, 9.349, 5.822], [0.143, 2.058, 6.071], [2.558, 2.125, 7.463], [1.64, 6.893, 5.697], [5.253, 3.012, 6.714], [6.852, 3.627, 3.111], [6.377, 7.213, 6.203], [8.158, 1.672, 7.158], [6.54, 5.445, 9.635], [1.233, 4.258, 1.755], [0.331, 9.943, 4.046], [9.034, 0.786, 10.899], [9.846, 7.7, 4.816], [3.836, 6.393, 3.396], [9.591, 4.023, 2.363], [1.909, 1.326, 3.813], [2.16, 9.282, 1.242], [3.782, 6.115, 9.352], [5.075, 4.914, 0.968], [7.991, 6.024, 1.082], [4.257, 5.839, 5.892], [6.463, 10.39, 0.659], [10.255, 3.661, 7.623], [6.428, 10.568, 6.016], [7.872, 10.408, 8.559], [8.856, 7.303, 9.778], [10.759, 1.152, 2.115], [10.595, 9.153, 1.315], [1.915, 0.756, 10.879], [4.314, 3.705, 9.157], [2.719, 6.131, 1.17], [0.388, 9.659, 9.838], [4.118, 9.96, 10.478], [8.559, 3.261, 11.033], [4.447, 2.68, 3.116], [1.669, 4.252, 10.075], [10.537, 5.129, 5.213], [6.038, 2.111, 0.875], [10.458, 5.159, 10.883], [6.505, 8.09, 10.309], [4.813, 9.367, 7.663], [8.208, 4.981, 6.509], [6.494, 0.5, 3.18], [4.189, 0.482, 4.981], [8.877, 10.122, 5.722], [6.594, 6.781, 3.654], [8.793, 10.387, 2.601], [10.667, 6.421, 7.959], [1.998, 4.599, 7.315], [4.944, 8.731, 4.501], [2.465, 10.538, 8.345], [0.318, 9.491, 6.767], [3.954, 0.232, 1.975], [5.009, 1.009, 8.729], [4.887, 8.052, 1.497], [2.143, 4.488, 4.328], [0.839, 7.11, 10.522], [0.375, 1.596, 8.87]]}}, "structure_relaxed_by_dft": {"cubic_cell_side_angstrom": 11.042, "positions_angstrom": {"Al": [[7.935, 11.003, 6.884], [10.562, 10.438, 2.538], [9.473, 2.558, 6.343], [9.073, 4.693, 0.82], [5.418, 9.037, 0.235], [4.167, 10.538, 8.8], [9.917, 5.238, 6.898], [2.179, 5.436, 2.828], [5.195, 6.944, 4.748], [5.528, 3.441, 1.976], [1.286, 5.43, 0.332], [4.665, 9.923, 5.84], [7.453, 6.613, 10.612], [4.378, 6.44, 1.732], [0.846, 8.717, 0.231], [10.415, 6.489, 9.671], [2.785, 4.734, 8.882], [2.574, 5.344, 5.791], [2.966, 10.685, 0.639], [4.215, 2.356, 7.984], [1.191, 0.116, 9.373], [5.679, 0.551, 1.654], [10.354, 9.288, 5.365], [4.917, 5.059, 10.218], [0.203, 6.634, 4.685], [3.565, 1.239, 3.479], [0.892, 2.843, 7.583]], "La": [[0.348, 3.021, 3.742], [8.439, 1.791, 2.194], [6.957, 8.405, 7.952], [1.789, 8.195, 7.698], [2.612, 8.589, 3.543], [8.777, 9.662, 10.973], [6.274, 1.995, 4.971], [8.273, 5.282, 3.929], [7.296, 9.238, 3.956], [6.036, 5.126, 7.267], [0.127, 2.484, 0.027], [7.415, 1.762, 9.661], [1.758, 0.317, 5.951]], "O": [[1.021, 6.776, 3.149], [8.868, 2.602, 4.68], [2.907, 9.351, 5.819], [0.151, 2.068, 6.063], [2.573, 2.129, 7.462], [1.631, 6.88, 5.716], [5.296, 3.015, 6.769], [6.842, 3.625, 3.112], [6.377, 7.242, 6.198], [8.158, 1.677, 7.13], [6.535, 5.447, 9.644], [1.228, 4.257, 1.763], [0.333, 9.935, 4.039], [9.018, 0.792, 10.89], [9.848, 7.696, 4.819], [3.84, 6.389, 3.413], [9.589, 3.995, 2.332], [1.902, 1.298, 3.806], [2.155, 9.287, 1.246], [3.773, 6.122, 9.347], [5.075, 4.912, 0.973], [7.998, 6.024, 1.09], [4.257, 5.841, 5.902], [6.466, 10.375, 0.683], [10.254, 3.661, 7.609], [6.426, 10.577, 6.013], [7.87, 10.428, 8.556], [8.864, 7.303, 9.785], [10.755, 1.143, 2.1], [10.594, 9.147, 1.299], [1.909, 0.749, 10.879], [4.304, 3.707, 9.179], [2.729, 6.118, 1.18], [0.406, 9.648, 9.827], [4.122, 9.963, 10.485], [8.555, 3.282, 10.989], [4.439, 2.678, 3.111], [1.663, 4.249, 10.082], [10.53, 5.12, 5.209], [6.045, 2.102, 0.882], [10.469, 5.171, 10.895], [6.512, 8.088, 10.326], [4.813, 9.381, 7.66], [8.196, 4.983, 6.507], [6.493, 0.504, 3.189], [4.186, 0.488, 4.994], [8.867, 10.112, 5.714], [6.592, 6.772, 3.652], [8.797, 10.371, 2.591], [10.673, 6.42, 7.955], [1.991, 4.588, 7.323], [4.944, 8.736, 4.502], [2.473, 10.543, 8.344], [0.306, 9.512, 6.767], [3.955, 0.229, 1.985], [5.017, 1.012, 8.755], [4.864, 8.057, 1.502], [2.14, 4.487, 4.339], [0.861, 7.106, 10.513], [0.384, 1.599, 8.861]]}}, "run_times": ["melt and quench on the learned potential PET-MAD-S 1.6 (with VASP's single points, to correct its pressure), 6 runs (100 atoms): 5,394 to 8,168 s each on 4 vCPUs (AMD EPYC).", "r²SCAN+rVV10 relaxation in VASP, 6 runs (100 atoms): 460 to 786 s each on 16 vCPUs (AMD EPYC).", "r²SCAN response to a field in VASP, 4 runs (100 atoms): 2,182 to 2,895 s each on 16 vCPUs (AMD EPYC).", "r²SCAN+rVV10 force constants in VASP, 4 runs (100 atoms): 723 to 911 s each on 16 vCPUs (AMD EPYC).", "r²SCAN+rVV10 elastic constants in VASP, 5 runs (100 atoms): 941 to 4,863 s each on 16 vCPUs (AMD EPYC, Intel Xeon).", "HSE06 levels in VASP, 4 runs (100 atoms): 253 to 362 s each on 16 vCPUs (AMD EPYC).", "r²SCAN optical spectrum in VASP, 4 runs (100 atoms): 766 to 874 s each on 16 vCPUs (AMD EPYC, Intel Xeon).", "r²SCAN+rVV10 elastic constants in VASP, with no result: 1,528 s on 16 vCPUs (AMD EPYC)."]}